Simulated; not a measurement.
{"formula": "C12H9ClN4Pt", "space_group": "C2/c", "property": "refractive index and optical absorption", "method": {"name": "r²SCAN+rVV10 by independent particles, moved to HSE06's gap, without excitons, local fields, phonons or spin–orbit coupling", "program": "dft", "known_error": "In our tests on three crystals of molecules or rare-gas atoms the refractive index was 6 to 9% too high, partly because their relaxed cells are denser than the measured ones."}, "notes": ["If p, d or f levels of Pt form a band edge, spin–orbit coupling mixes them, which can brighten a weak or forbidden transition, though not one that parity forbids, and can shrink the spread between polarisations.", "If this gap lies between the filled and the empty d levels of Pt, excitations within that shell can absorb light far below it.", "The onsets rest on HSE06's gap, which is too narrow in such crystals, and leave out excitons, which lower a real edge and so take back much of that error, or reverse it. In our two tests, that gap lay 0.3 and 0.4 eV above the measured edge of absorption.", "Coordinates of k are in the reciprocal axes of the conventional cell.", "The remaining notes are on the crystal's structure and ground state.", "In a crystal of molecules, the gap in r²SCAN+rVV10 was typically 35 to 45% narrower than by G₀W₀ in our tests.", "With spin–orbit coupling a gap in r²SCAN+rVV10 is usually too narrow, so it needn't be nearer the real one than the gap without."], "caution": "Some of these results are doubtful; see the notes after them.", "values": {"refractive_index_at_long_wavelengths": 1.97, "electronic_permittivity": 3.87, "refractive_index_at_589_nm": 2.06, "refractive_index_at_589_nm_by_polarisation": {"at 30° from c": 1.63, "along b": 2.21, "at 20° from a": 2.27}, "birefringence_at_long_wavelengths": 0.537, "birefringence_at_589_nm": 0.642, "abbe_number": 13, "onset_of_direct_absorption_at_1_per_μm_eV": 3.56, "onset_above_band_gap_eV": 0.04, "onset_of_direct_absorption_at_10_per_μm_eV": 3.63, "direct_absorption_at_589_nm_per_μm": 0, "efficiency_of_an_ideal_solar_cell_0.5_μm_thick_by_direct_absorption_percent": 1.1}, "structure": {"cell": {"a": 10.36, "b": 14.709, "c": 7.618, "beta": 100.35}, "sites": [["Pt", "4e", 0, 0.1102, 0.25], ["C", "4e", 0, 0.7944, 0.25], ["C", "4e", 0, 0.9807, 0.25], ["C", "8f", 0.1032, 0.0658, 0.699], ["C", "8f", 0.1046, 0.1602, 0.6958], ["C", "8f", 0.1397, 0.4319, 0.931], ["C", "8f", 0.1885, 0.4827, 0.4045], ["C", "8f", 0.2315, 0.3702, 0.8865], ["N", "8f", 0.1695, 0.0856, 0.1649], ["N", "8f", 0.1967, 0.0056, 0.6525], ["H", "4e", 0, 0.7209, 0.25], ["H", "8f", 0.0511, 0.4152, 0.9792], ["H", "8f", 0.1506, 0.4151, 0.4175], ["H", "8f", 0.1834, 0.1976, 0.6523], ["H", "8f", 0.2322, 0.297, 0.8883], ["Cl", "4e", 0, 0.2753, 0.25]], "relaxed_in": "r²SCAN+rVV10", "starting_structure": "a measured one from the Crystallography Open Database"}, "ground_state": {"method": "r²SCAN+rVV10", "program": "dft", "energy_above_hull_meV_per_atom": 281, "magnetic_order": "none"}, "notes_on_the_results": {"notes": ["Every transition is moved up by 0.75 eV, which makes the least direct gap 3.52 eV, as in HSE06. That is also its band gap.", "The transition across r²SCAN+rVV10's least direct gap, at the zone-boundary point k = (0, 1, 0), is forbidden or nearly so: its Kane energy 2|p|²/m is under 0.01 eV. The first transition at that point whose mean Kane energy is 1 eV or more lies 0.58 eV higher.", "Some polarisation reaches 1 per μm at 3.55 eV, and at 3.89 eV all of them do, a spread of 0.34 eV. The first polarisation lies along b and the last at 35° from c, 90° apart.", "Up to 11 eV, the mean ε₂, smoothed by 0.1 eV, has 7 peaks, of which the lowest in energy and the most prominent are 4.0 at 4.4 eV, 4.3 at 5.1 eV, 4.1 at 7.2 eV and 2.7 at 9.9 eV.", "Spin–orbit coupling, which is left out, narrows the least direct gap by 0.12 eV, and may move the onsets by as much."]}, "run_times": {"this_property": ["HSE06 single point with band energies (54 atoms, 3×3×3 k-mesh, bands at 5 k-points): 1.8 min on 32 vCPUs (Intel Xeon).", "r²SCAN+rVV10 single point with independent-particle optics (54 atoms, 30 k-points, 15-point k-mesh for the optics, 247 bands, k·p interpolation between the k-points): 89 s on 16 vCPUs (Intel Xeon).", "r²SCAN+rVV10 single point with independent-particle optics (54 atoms, 30 k-points, 1 k-point for the optics, 87 empty bands): 35 s on 16 vCPUs (Intel Xeon).", "Together these used 89 vCPU-minutes."]}}